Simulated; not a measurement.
{"formula": "Zr2Pd3", "space_group": "Cmcm", "property": "Bader charges", "method": {"name": "r²SCAN, with Bader's analysis of the density", "program": "our DFT code", "known_error": "In our tests on over 100 crystals, our DFT code's and VASP's mean charges of an element differed by 0.01 e in the median, and by about 0.3 e at most, in perchlorates, where our DFT code's match a calculation with all the electrons."}, "notes": ["Sites are numbered by element in the order of the structure's list, and are given only where an element's atoms differ by 0.05 e or more.", "A Bader charge is not an oxidation state: in a salt it's usually smaller, and in an alloy it also counts how the atoms share the space.", "Our own script averages the atoms' charges, and gives any maximum of the density on a bond between two like atoms of a non-metal or metalloid to those atoms.", "Electrons between the atoms, as in an electride, count as an atom's unless the density has a maximum there."], "values": {"mean_charges_e": {"Zr": 1.68, "Pd": -1.12}, "charges_of_unlike_sites_e": {"Pd1": -1.42, "Pd2": -0.97}, "mean_basin_volumes_Å3": {"Zr": 13.7, "Pd": 20.5}}, "structure": {"cell": {"a": 14.845, "b": 4.929, "c": 4.862}, "sites": [["Zr", "8g", 0.1099, 0.2383, 0.25], ["Pd", "4c", 0, 0.7087, 0.25], ["Pd", "8g", 0.1976, 0.729, 0.25]], "relaxed_in": "r²SCAN", "starting_structure": "a calculated one from the Alexandria database"}, "ground_state": {"method": "r²SCAN", "program": "our DFT code", "energy_above_hull_meV_per_atom": 21, "magnetic_order": "none"}, "run_times": {"this_property": ["Our DFT code, r²SCAN single point with Bader charges (10 atoms, 480 k-points): 25 s on 4 vCPUs (AMD EPYC)."]}}